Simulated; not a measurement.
{"fragment": "CN", "formula": "CN", "face": "Rh(111)", "about": "Part of a network of reactions for the thermal atomic layer deposition of Rh on itself. The slab was cut from the crystal at rev-vdW-DF2's lattice (a = 3.811 Å), and is 6.6 Å thick, with its lowest 50% of atoms held. In rev-vdW-DF2's tests of this slab with Cl, CO and an adatom, a finer k-mesh than the energies' moved an energy of adsorption by up to 0.01 eV (0.6%), a wider cell (where the site was the same) by 0.04 eV (2.1%), and more held layers by 0.06 eV (3.0%), where the percentages are of those energies' mean size. The clean slab has no moment in rev-vdW-DF2, but r²SCAN+rVV10 has a magnetic state that is 3 meV an atom lower, which isn't used.", "method": "Plane-wave PAW DFT. rev-vdW-DF2 made the structures and vibrations, from starts that learned potentials proposed, and r²SCAN+rVV10, optB88-vdW and RPBE are single points on those structures. optB88-vdW is close kin to rev-vdW-DF2, so their agreement shows little, and RPBE has no dispersion, so it binds large fragments too weakly. A star marks what is adsorbed. Each fragment is alone in its cell on a clean face, where a film that grows is crowded and rough. Energies are electronic, with no zero-point energy unless they say so. The slab is Rh64, with its lowest 32 atoms held, in a cell of 1.01 nm² by 22.5 Å, with a dipole correction. Its k-mesh is 2×2 shifted for structures and 3×3 shifted for energies, which are extrapolated from a Gaussian smearing of 0.2 eV. Each energy had a search for lower electronic states. rev-vdW-DF2's also tested for a magnet, and the other methods have spin only where it found one. Free molecules and solids were relaxed in rev-vdW-DF2 too, in cells and meshes of their own, and each method has one cutoff for them and the slab. Atoms count as bonded within 1.22 times the sum of their covalent radii plus 0.1 Å, and hollows of different stacking aren't told apart. Wavenumbers are with the slab held still, so by the reduced mass the stretch of a bond to one of its atoms is too low, by up to about half where that atom is much the lighter.", "search": "The learned potential PET-MAD relaxed 40 starts, which were made by docking it at random sites. It then tried 16 changes to the lowest. Another learned potential relaxed 48 more starts. DFT relaxed 5 of the proposed structures.", "known_errors": ["Against 9 binding energies of H, O and small molecules on Ru, Rh and Ir, derived from measurements, the mean absolute error was 0.33 eV (29% of the mean size) in rev-vdW-DF2, 0.49 (43%) in r²SCAN+rVV10, 0.33 (29%) in optB88-vdW and 0.29 (25%) in RPBE. In rev-vdW-DF2, all of them were too strong. RPBE's error is mostly that of NH₃ and two alkanes, which it binds too weakly or not at all. In rev-vdW-DF2, 7 differences between them of over 0.2 eV (0.61 on average) were 25% off, and 100% had the right sign. So rev-vdW-DF2 missed our pass mark (0.2 eV and 25%, with differences under 50% off and 85% right in sign). Trends between faces are barely tested. No measured case had a halogen, a precursor or a large ligand, or was on Mo or a compound.", "A random 75 early fragments were searched again, about three times as hard and from another seed. In rev-vdW-DF2 that found a state over 0.1 eV lower (3% of a mean formation energy) in 6 of them, by at most 0.8 eV. The larger ones among them had had about 50 to 65 starts on PET-MAD, where later ones have 112."], "formation_energy_eV": {"reaction": "CH4(g) + NH3(g) → CN* + 3.5 H2(g)", "rev-vdW-DF2": 2.22, "r²SCAN+rVV10": 2.32, "optB88-vdW": 2.19, "RPBE": 2.83, "range": "0.64 eV, 27% of their mean size (0.13 eV without RPBE)", "signs": "agree"}, "in_rev-vdW-DF2": {"bonded": "C to 3 Rh; N to 2 Rh", "bonds_to_the_slab_Å": {"C1–Rh(s)": [1.93, 2.24, 2.25], "N2–Rh(s)": [2.33, 2.34]}, "own_bonds_Å": {"C1–N2": 1.23}, "bader_charge_e": -0.58, "bader_charges_e": {"C1": 0.51, "N2": -1.09}, "work_function_eV": {"clean": 5.43, "with_it": 5.66}, "d_band_centre_of_the_bonded_atoms_when_clean_eV": -1.77, "largest_move_of_a_slab_atom_Å": 0.11, "wavenumbers_cm-1": "136 171 263 278 423 1702", "poses_and_their_eV_above_it_on_the_structures_mesh": [["C to 3 Rh; N to 2 Rh", 0.0], ["C to 3 Rh; N to 2 Rh", 0.02], ["C to 3 Rh; N to 2 Rh", 0.05]], "structure_Å": "C1 0.00 0.00 1.42; N2 -0.96 -0.56 1.94; Rh(s) 1.20 0.67 0.07; Rh(s) -0.27 -1.76 0.05; Rh(s) -1.65 0.63 0.06"}, "run_times": ["a search for a fragment's poses with the learned potential PET-MAD (66 atoms): 127 s on 16 vCPUs (AMD EPYC).", "relaxations with a learned potential, and not DFT (66 atoms): 2 s on one shared H100.", "rev-vdW-DF2 relaxation of a slab, 6 runs (64 to 66 atoms): 27 to 186 s each on 16 vCPUs (AMD EPYC).", "rev-vdW-DF2 single point on a slab, with a search for lower electronic states, 3 runs (64 to 66 atoms): 21 to 415 s each on 16 vCPUs (AMD EPYC).", "r²SCAN+rVV10 single point on a slab, with a search for lower electronic states, 2 runs (64 to 66 atoms): 103 to 290 s each on 16 vCPUs (AMD EPYC).", "optB88-vdW single point on a slab, with a search for lower electronic states, 2 runs (64 to 66 atoms): 43 to 64 s each on 16 vCPUs (AMD EPYC).", "RPBE single point on a slab, with a search for lower electronic states, 2 runs (64 to 66 atoms): 26 to 51 s each on 16 vCPUs (AMD EPYC).", "rev-vdW-DF2 force constants of an adsorbate by finite differences in the DFT code (66 atoms): 218 s on 16 vCPUs (AMD EPYC)."]}